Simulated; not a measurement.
{"material": "A free film of α (corundum, R-3c) Al2O3 with (11-20) faces, 6 layers of cations thick, at its crystal's own lattice, with 1 × (NH3 taken up) on each face of the cell", "series": ["A free film of α (corundum, R-3c) Al2O3 with (11-20) faces, 6 layers of cations thick, at its crystal's own lattice, with both faces ended alike. What changes is the ending.", "A free film of α (corundum, R-3c) Al2O3 with (11-20) faces, 6 layers of cations thick, at its crystal's own lattice, with n × (NH3 taken up) on each face of the cell. What changes is the number n."], "method": "Plane-wave PAW DFT in VASP 6.6.1, with static nuclei and a 600 eV cutoff, on a neutral periodic film of Al24O36H6N2 with 14 Å of vacuum and a dipole correction. It was cut from the crystal's r²SCAN+rVV10 structure (indexed on a cell of 4.750, 4.750 and 12.963 Å at 90.0°, 90.0° and 120.0°), with a face of 5.118 × 6.982 Å at 84.2°. Energies are on a 2×2 k-mesh that is shifted off Γ. Levels are on a 4×2 one with Γ, which can miss a band's edge, and so are HSE06's energies, as differences from r²SCAN+rVV10's. One-shot HSE06 is HSE06's energy and levels on r²SCAN+rVV10's orbitals, without self-consistency. There is no vibrational energy, substrate or electrode. The learned potential PET-MAD, with an electrostatic term of ours, relaxed 483 arrangements of a face on 1 cut of the crystal, with the inside held, and then 41 whole films. With its steps, r²SCAN+rVV10 relaxed 1 structure. No larger cell was searched, and no other phase unless the film fell into it. Every atom was free, with no symmetry. The other functionals' values are single points on that structure and on its crystal's. By our own marks, a film keeps its phase if at most a twentieth of its middle layers' bonds break, as few are new, and as vectors they lie within 0.35 Å of the crystal's on average. A bond that moves by over 1.2 Å counts as broken.", "known_errors": ["r²SCAN+rVV10's adsorption energies of water, with no vibrations, against 10 heats measured on oxides' powders: 39% off on average (our mark is 25%), and 10 are too large in size; the changes between them are 59% off (mark 50%), and 26 of 33 go the right way. This missed our marks.", "r²SCAN+rVV10's adsorption energies of water and ammonia, with no vibrations, against 6 from thermal desorption off single faces of TiO2 and MgO: 24% off on average (our mark is 25%), and 5 are too large in size; the changes between them are 40% off (mark 50%), and 6 of 6 go the right way. This met our marks.", "r²SCAN+rVV10's surface energies with water, against 7 measured on powders: 62% off on average (our mark is 25%), and 0 are too large in size; the changes between them are 92% off (mark 50%), and 13 of 17 go the right way. This missed our marks.", "The crystals' ionisation energies in HSE06, one-shot or self-consistent, against 9 from photoemission on oxides and GaN: 7% off on average (our mark is 10%), and 3 are too large in size; the changes between them are 71% off (mark 50%), and 24 of 27 go the right way. This missed our marks.", "A search with twice the effort, from another seed, found a lower form, by over 0.02 J/m², in 3 of 34 films with an ending or moved ions that keep their phase. The largest gain was 0.09 J/m², or 8% of their mean surface energy.", "The records give the forms so found, but a film with no such start may have missed as much.", "With hydrogen on the faces, the levels depend on which of several nearly tied arrangements is lowest. In 33 of our first 94 watered films with several forms, those within 0.1 eV of each other differed by over 0.5 eV in the vacuum's step, and by up to 1.9 eV, or 30% of an ionisation energy.", "In PBEsol, Quantum ESPRESSO's energies for each area differ from VASP's by 1.1% on average, in 82 of our bare films.", "On average over the 27 of our bare Al2O3 films that had both, one-shot HSE06 differs from self-consistent HSE06 by 0.2% in the energy for each area, +0.06 eV (+0.8%) in the ionisation energy and -0.01 eV (-0.2%) in the gap."], "thickness_at_the_crystal's_density_nm": 1.42, "r²SCAN+rVV10_phase": "Of the 72 bonds that its middle has as cut, it has broken 0, and it has made 0 new. As vectors they lie 0.02 Å from the crystal's. The coordination there is 5.8. So it keeps its phase.", "energies": {"about": "The film's energy over that of its crystal and the gases, for the area of its two faces, so it's their mean. The cell takes up 2 NH3, as free molecules at 0 K.", "surface_energy_J_per_m2": {"r²SCAN+rVV10": 1.578, "r²SCAN": 1.408, "PBEsol": 1.265, "LDA": 1.342, "one-shot HSE06": 1.324, "spread_as_percent_of_the_main_value": 20}, "the_compound's_usual_phase": "α (corundum, R-3c)", "the_film's_energy_over_that_phase's_crystal_and_the_gases_meV_per_cation": {"r²SCAN+rVV10": 291.8, "r²SCAN": 260.4, "PBEsol": 233.8, "LDA": 248.1, "one-shot HSE06": 244.7}, "coverage": "2.81 × (NH3 taken up) per nm²", "energy_of_the_change_from_the_bare_film_eV": {"for": "each (NH3 taken up)", "r²SCAN+rVV10": -2.119, "r²SCAN": -1.956, "PBEsol": -1.977, "LDA": -2.356, "one-shot HSE06": -1.781, "methods_agree_on_the_sign": "yes"}}, "r²SCAN+rVV10_stress": {"about": "The film's stress beyond its crystal's, as the mean of its two faces. It's positive where a face would shrink, and x is along the cell's first axis.", "surface_stress_N_per_m": {"xx": 0.11, "yy": 3.29, "xy": -1.59}}, "levels_eV": {"the_top's_vacuum_over_the_bottom's": {"r²SCAN+rVV10": 0.0, "r²SCAN": 0.0, "PBEsol": 0.0, "LDA": 0.0}, "about_the_edges": "Against the vacuum beside each face. The film's own edges are its last filled and first empty levels, wherever in the film they lie. The crystal's edges are those of the bulk, placed by the mean potential at the middle layers' cations, so they leave out surface states and confinement.", "the_film's_own_edges": {"r²SCAN+rVV10": {"top": {"ionisation_energy": 5.72, "electron_affinity": 1.24}, "bottom": {"ionisation_energy": 5.72, "electron_affinity": 1.24}, "gap": 4.48}, "one-shot HSE06": {"top": {"ionisation_energy": 6.55, "electron_affinity": 1.08}, "bottom": {"ionisation_energy": 6.55, "electron_affinity": 1.08}, "gap": 5.47}}, "the_crystal's_edges": {"r²SCAN+rVV10": {"top": {"ionisation_energy": 6.7, "electron_affinity": -0.49}, "bottom": {"ionisation_energy": 6.7, "electron_affinity": -0.49}, "gap": 7.19}, "one-shot HSE06": {"top": {"ionisation_energy": 7.51, "electron_affinity": -0.62}, "bottom": {"ionisation_energy": 7.51, "electron_affinity": -0.62}, "gap": 8.14}}, "change_in_the_crystal's_ionisation_energy_from_the_bare_film_as_the_faces'_mean": {"r²SCAN+rVV10": -2.13, "one-shot HSE06": -2.13, "methods_agree_on_the_sign": "yes"}}, "r²SCAN+rVV10_structure": {"about": "Coordinations are Hoppe's effective ones, with their weighted bond lengths. An anion's charge is Bader's, with its hydrogens'. A face's anions are those down to 1.2 Å under its outer layer of cations.", "space_group_within_0.05_A": "Pc", "its_cut_leaves_two_like_faces": true, "the_crystal": {"coordination": 5.8, "bond_A": 1.899, "bader_charge_e": 2.52, "anions": ["6 O on 4 cations at 1.91 Å, -1.68 e"]}, "layers_of_cations_from_the_top": {"coordination": [4.8, 5.8, 5.8, 5.8, 5.8, 4.8], "bond_A": [1.87, 1.899, 1.899, 1.899, 1.899, 1.87], "bader_charge_e": [2.5, 2.52, 2.52, 2.52, 2.52, 2.5]}, "spacings_between_them_A": [2.377, 2.381, 2.375, 2.382, 2.378], "their_changes_from_the_crystal's_percent": [0.1, 0.3, 0.0, 0.3, 0.1], "each_face's_anions_and_any_foreign_ones_inside": {"top": ["1 NH3 on 1 cation at 1.96 Å, -0.01 e", "1 O on 2 cations at 1.76 Å, -1.61 e", "2 O on 3 cations at 1.86 Å, -1.65 e", "3 O on 4 cations at 1.96 Å, -1.68 e"], "bottom": ["1 NH3 on 1 cation at 1.96 Å, -0.01 e", "1 O on 2 cations at 1.76 Å, -1.61 e", "2 O on 3 cations at 1.86 Å, -1.65 e", "3 O on 4 cations at 1.96 Å, -1.68 e"]}, "cell_A": [[5.118, 0.0, 0.0], [0.71, 6.946, 0.0], [0.0, 0.0, 31.1]], "fractional_positions": {"H": "0.2801 0.0875 0.7746; 0.9758 0.1629 0.7604; 0.0887 0.9427 0.7468; 0.5887 0.9426 0.2532; 0.4759 0.1628 0.2396; 0.7801 0.0874 0.2254", "N": "0.1432 0.0833 0.7511; 0.6433 0.0831 0.2489", "O": "0.9879 0.7505 0.7209; 0.3659 0.4126 0.7138; 0.6488 0.1013 0.7129; 0.3507 0.8970 0.6727; 0.6576 0.6011 0.6691; 0.0040 0.2544 0.6638; 0.5026 0.2486 0.6415; 0.1527 0.5974 0.6369; 0.8539 0.9059 0.6368; 0.1566 0.0969 0.5919; 0.8496 0.4023 0.5914; 0.5020 0.7515 0.5857; 0.0012 0.7503 0.5676; 0.3482 0.4035 0.5614; 0.6557 0.0969 0.5609; 0.3482 0.9033 0.5151; 0.6539 0.5979 0.5150; 0.0017 0.2506 0.5088; 0.5017 0.2506 0.4912; 0.1539 0.5979 0.4851; 0.8482 0.9032 0.4849; 0.1558 0.0968 0.4391; 0.8483 0.4035 0.4386; 0.5012 0.7502 0.4324; 0.0021 0.7514 0.4143; 0.3497 0.4022 0.4086; 0.6567 0.0968 0.4082; 0.3540 0.9058 0.3632; 0.6528 0.5973 0.3631; 0.0026 0.2484 0.3585; 0.5041 0.2543 0.3362; 0.1576 0.6010 0.3310; 0.8507 0.8969 0.3273; 0.1488 0.1011 0.2871; 0.8660 0.4125 0.2863; 0.4879 0.7504 0.2791", "Al": "0.2979 0.1572 0.6966; 0.2571 0.6421 0.6915; 0.7254 0.8625 0.6899; 0.6806 0.3464 0.6868; 0.2109 0.8528 0.6162; 0.7979 0.6485 0.6149; 0.2056 0.3508 0.6146; 0.7998 0.1475 0.6133; 0.2959 0.6494 0.5385; 0.2985 0.1483 0.5382; 0.7065 0.8513 0.5381; 0.7044 0.3532 0.5380; 0.2045 0.3531 0.4620; 0.2065 0.8513 0.4619; 0.7985 0.1483 0.4618; 0.7959 0.6493 0.4616; 0.2998 0.1474 0.3867; 0.7057 0.3507 0.3854; 0.2979 0.6484 0.3851; 0.7110 0.8526 0.3838; 0.1806 0.3463 0.3132; 0.2254 0.8624 0.3101; 0.7571 0.6420 0.3085; 0.7979 0.1571 0.3034"}}, "run_times": ["a search of the faces with the learned potential PET-MAD, 5 runs (60 to 68 atoms): 154 to 360 s each on 16 vCPUs (AMD EPYC).", "relaxations with the learned potential PET-MAD, 2 runs (60 to 68 atoms): 22 to 60 s each on 8 vCPUs (AMD EPYC, Intel Xeon).", "a film's PBEsol single point in Quantum ESPRESSO (60 atoms): 687 s on 16 vCPUs (AMD EPYC).", "a crystal's PBEsol single point in Quantum ESPRESSO (10 atoms): 27 s on 8 vCPUs (Intel Xeon)."]}